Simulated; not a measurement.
{"series": "one dangling bond's passivants (at H183, a dangling bond on O, backed by one Si) in a stack of amorphous SiO₂ on monolayer MoS₂, by the passivant", "what_changes": "the passivant", "about": "These values are gathered from the members' own records, and the series may have further members that aren't given here. A pair of members is compared in the methods that have both. The methods disagree on it if two put it in opposite orders, each by more than any stated margin, and it's otherwise too close to tell if one is within that margin. Signs are counted likewise. A percentage is null where the mean size is within the margin. Agreement between methods doesn't show that they're right.", "quantities": [{"quantity": "the energy that passivation takes up, in eV, with atoms exchanged with their elements and the Fermi level at mid-gap in monolayer MoS₂", "methods_and_checks": ["Plane-wave PAW DFT, with waves that fade out about a cutoff of 510 eV and end at 561, the one k-point (¼, ¼, ¼) and 0.01 eV of Gaussian smearing. The meta-GGA r²SCAN and the screened hybrid HSE06 each relaxed all the atoms, at a fixed lattice. In this stack r²SCAN has rVV10 and HSE06 has D3(BJ), and the others have no dispersion. In the model that corrects for periodic images, the sheet has its bulk crystal's permittivities over one layer's spacing, and a further 0.6 Å of vacuum, with smoothed edges, parts it from the insulator on each side. That width was fitted to the far atoms' potentials in 58 charged states of such stacks with glasses, and in five with h-BN. The learned potential PET-MAD proposed the forms. Each defect is in its lowest held charge, and a group such as OH is whole unless a note says otherwise. A layer's band edges are calculated apart, in the same functional on a k-mesh, and lined up by the potential at its inner atoms. They are the bulk material's, and lack a thin layer's confinement, though a monolayer's are those of the lone sheet. A crystal's have r²SCAN's shift from spin–orbit coupling, which nothing else has, and a glass's lie in the tails of its bands. Against 10 measured activation energies of H₂'s reaction with dangling bonds and of the H's loss, with zero-point terms, HSE06 was 0.35 eV off on average (16% of their size). That missed our marks, but beat predicting no change between like cases. The others' mean misses were: HISS 0.36 eV (17%), r²SCAN 0.39 eV (18%). At the Si and Ge of a channel, its barriers counted from H₂ in the gas were on average 0.33 eV too low (21%), and its energies to free an H atom 0.48 eV too high (18%). Some of the measured barriers count from H₂ dissolved in the oxide, which could move that first error by 0.1 eV (6%) either way. Those are all in Si, SiGe, SiC or SiO₂, and no other material's, passivant's or step's energy was checked. r²SCAN's anharmonic X–H stretches were on average 2.6% from 12 measured ones, some of them on free surfaces. That failed our check, as it did no better between like cases than predicting no change. Against 10 measured levels of dangling bonds at Si and SiC under SiO₂, HSE06 was 0.58 eV off on average (28% of the gap). That failed our check, as it did no better between like cases than predicting no change. On Si its +1/0 levels were on average 0.31 eV too low (28%), and its 0/−1 levels 0.13 eV too high (12%). On SiC those of a C adatom over a second-layer C, which may not be the measured centre, were 2.01 eV too high (62%). Against 46 measured levels of main-group defects in bulk crystals, placed in the middle of such stacks' channels, HSE06 gave a value for 43, and was 0.13 eV off on average (7% of the gap). That missed our marks, but beat predicting no change between like cases. Against 24 measured levels of transition metals placed likewise, HSE06 was 0.18 eV off on average (13% of the gap). That passed our check. Against 9 measured levels in insulators, which are less surely assigned, HSE06 gave a value for 7, and was 0.54 eV off on average (8% of the insulator's calculated gap), mostly too low. That missed our marks, but beat predicting no change between like cases. Against 36 measured valence offsets at insulators, HSE06 was 0.73 eV off on average (36% of their size), mostly too low. That missed our marks, but beat predicting no change between like cases. HSE06's isotropic hyperfine couplings were a median of 22% from 9 measured ones. That missed our marks, but beat predicting no change between like cases. For amorphous SiO₂ on monolayer MoS₂, the HSE06 barrier for holes from MoS₂ into amorphous SiO₂, as a mean over its interfaces, is 1.17 eV (30%) under one laboratory's measurement. "], "members": [{"member": "F in place of the O", "note": "At mid-gap HSE06 has the charge −1 when bare, and 0 with the passivant.", "HSE06": -3.64, "HISS": -3.87, "r²SCAN": -3.54}, {"member": "H", "note": "At mid-gap HSE06 has the charge −1 when bare, and 0 with the passivant.", "HSE06": -3.06, "HISS": -3.21, "r²SCAN": -2.87}], "agreement": {"margin": 0.05, "all methods": {"on_each_member's_sign": {"agree": 2, "disagree": 0}, "on_each_pair's_order": {"agree": 1, "disagree": 0}}, "HISS against HSE06": {"on_each_member's_sign": {"agree": 2, "disagree": 0}, "on_each_pair's_order": {"agree": 1, "disagree": 0}, "mean_difference": -0.19, "mean_absolute_difference_as_percent_of_the_mean_size": 5.7, "mean_absolute_difference_in_changes_between_members_as_percent_of_their_mean_size": 13.8}, "r²SCAN against HSE06": {"on_each_member's_sign": {"agree": 2, "disagree": 0}, "on_each_pair's_order": {"agree": 1, "disagree": 0}, "mean_difference": 0.145, "mean_absolute_difference_as_percent_of_the_mean_size": 4.3, "mean_absolute_difference_in_changes_between_members_as_percent_of_their_mean_size": 15.5}}}]}